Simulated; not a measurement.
{"formula": "SrMnSi4O10", "space_group": "P4/ncc", "property": "refractive index and optical absorption", "method": {"name": "r²SCAN+U by independent particles, moved to HSE06's gap, without excitons, local fields, phonons or spin–orbit coupling", "program": "dft", "known_error": "We have no test on magnets, and in our tests on 54 other crystals with direct gaps over 1.2 eV, it missed the refractive index measured below the gap by 3% on average."}, "notes": ["In a magnet one shift for all transitions is crude, and those within an ion's own shell, which colour many such crystals, are missing.", "The onsets share the error of HSE06's gap. In our tests on eight chalcogenides of divalent manganese, HSE06 missed the measured gap by 0.3 eV on average, and was about 1 eV too narrow in the one oxide.", "The remaining notes are on the crystal's structure and ground state.", "In our tests on oxides of divalent Mn or Ni, the gap in r²SCAN with a U was mostly too narrow, by up to 1.8 eV.", "r²SCAN+U can choose the wrong magnetic order, or give one to a crystal that really has none."], "caution": "Some of these results are doubtful; see the notes after them.", "values": {"refractive_index_at_long_wavelengths": 1.58, "electronic_permittivity": 2.5, "refractive_index_at_589_nm": 1.59, "refractive_index_at_589_nm_by_polarisation": {"across c": 1.6, "along c": 1.59}, "birefringence_at_long_wavelengths": 0.006, "birefringence_at_589_nm": 0.007, "abbe_number": 66, "onset_of_direct_absorption_at_1_per_μm_eV": 6.05, "onset_above_band_gap_eV": 2.31, "onset_of_direct_absorption_at_10_per_μm_eV": 7.85, "direct_absorption_at_589_nm_per_μm": 0, "efficiency_of_an_ideal_solar_cell_0.5_μm_thick_by_direct_absorption_percent": 0.0}, "structure": {"origin_choice": 2, "cell": {"a": 7.552, "c": 15.528}, "sites": [["Sr", "4b", 0.75, 0.25, 0], ["Mn", "4c", 0.25, 0.25, 0.0817], ["Si", "16g", 0.0092, 0.0764, 0.3496], ["O", "8f", 0.5382, 0.4618, 0.25], ["O", "16g", 0.0053, 0.2098, 0.868], ["O", "16g", -0.0052, 0.6297, 0.415]], "relaxed_in": "r²SCAN+U (U = 1.7 eV on Mn)", "starting_structure": "a guess, made by putting other elements into a known structure and scaling its cell"}, "ground_state": {"method": "r²SCAN+U", "program": "dft", "energy_above_hull_meV_per_atom": 27, "magnetic_order": "antiferromagnetic", "kind_of_order_is_decided_in_this_method": false}, "notes_on_the_results": {"notes": ["Every transition is moved up by 1.07 eV, which makes the least direct gap 3.74 eV, as in HSE06. That is also its band gap.", "The transition across r²SCAN+U's least direct gap, at Γ, is forbidden or nearly so: its Kane energy 2|p|²/m is under 0.01 eV. No transition at that point up to 3.0 eV higher has a mean Kane energy of 1 eV.", "Direct absorption that is under 1 per μm, but can still matter in a thick piece, begins at the least direct gap of 3.74 eV.", "Some polarisation reaches 1 per μm at 5.41 eV, but from 5.46 to 6.01 eV none does, and only at 6.09 eV do they all. By axis, it is first reached at 5.41 eV across c and 6.09 eV along c. In between, the strongest absorption falls back to 0.10 per μm, at 5.54 eV.", "Up to 11 eV, the mean ε₂, smoothed by 0.1 eV, has a peak of 1.4 at 8.6 eV.", "A weaker band lies below the main absorption, and the onset at 1 per μm may be either's.", "The remaining notes are on the crystal's structure and ground state.", "The magnetic order is undecided, since the lowest states are too close to rank with confidence.", "The gap depends on the order: in r²SCAN+U and on the same k-points, another state, with a net moment of 5.0 μB per formula unit, has a gap that is 0.13 eV narrower."]}, "run_times": {"this_property": ["HSE06 single point with band energies (64 atoms, 8 k-points, bands at 3 k-points, spin-polarised): 2.2 min on 32 vCPUs (Intel Xeon).", "r²SCAN+U single point with independent-particle optics (64 atoms, 75 k-points, 431 bands, k·p interpolation between the k-points, spin-polarised): 2.8 min on 16 vCPUs (AMD EPYC).", "r²SCAN+U single point with independent-particle optics (64 atoms, 75 k-points, 1 k-point for the optics, 139 empty bands, spin-polarised): 3.8 min on 16 vCPUs (Intel Xeon).", "Together these used 2.9 vCPU-hours."]}}